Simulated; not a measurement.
{"formula": "RbPaCl14", "space_group": "P1", "property": "electric field gradients and quadrupole couplings", "method": {"name": "r²SCAN+rVV10", "program": "dft", "known_error": "In our tests on 74 crystals, none a known magnet or with a U, 83 quadrupole couplings lay typically 10% from the measured ones, but small ones can be far off, and in four salts with nearly degenerate d orbitals Fe's Mössbauer splittings were mostly 1.6 to 3 times too large."}, "notes": ["The gradients are for atoms at rest. Vzz is the tensor's principal value of largest size. A coupling is the size of eQVzz/h, for the isotope's tabulated quadrupole moment Q (Stone, IAEA, INDC(NDS)-0833, 2021). A site's number counts its element's sites in the structure's order.", "Spin–orbit coupling is left out, which can move the gradients at and beside Pa. In our tests it moved some heavy elements' by next to nothing, and Bi's in Bi₂Se₃ by over half.", "The gradients are those of the magnetic state, whose order, uneven filling of the orbitals or slight distortion can give a site a gradient or an asymmetry that the structure's symmetry forbids. Where it makes a site's atoms differ, the largest is given. An NQR line leaves out the hyperfine field of that order, which would split it.", "The remaining notes are on the crystal's structure and ground state.", "Few compounds of Pa have been made, so a missing competing phase is likelier than usual.", "DFT overbinds the Cl₃⁻ ion. In our test of the free ion, Cl⁻ and Cl₂ bind by 1.07 eV in CCSD(T), but by 1.50 in r²SCAN and 1.29 in HSE06. So a crystal that holds it can seem more stable than it is, by about that difference for each ion. In our tests on three salts of Br₃⁻ and I₃⁻, which are measured from the solid halogens, r²SCAN and HSE06 differed by under 0.1 eV, against 0.6 to 0.7 for those of F₃⁻.", "r²SCAN+rVV10 can choose the wrong magnetic order, or give one to a crystal that really has none."], "caution": "Some of these results are doubtful; see the notes after them.", "structure": {"cell": {"a": 6.5, "b": 8.812, "c": 9.694, "alpha": 99.56, "beta": 93.66, "gamma": 120.54}, "sites": [["Rb", "1a", 0, 0, 0], ["Pa", "1a", 0.9866, 0.4899, -0.0079], ["Cl", "1a", -0.0157, 0.7112, 0.1963], ["Cl", "1a", 0.0127, 0.5053, 0.5], ["Cl", "1a", 0.3204, 0.7603, 0.914], ["Cl", "1a", 0.3014, 0.4638, 0.137], ["Cl", "1a", 0.2247, 0.8317, 0.5759], ["Cl", "1a", 0.2355, 0.3509, 0.4635], ["Cl", "1a", 0.3269, 0.1732, 0.3633], ["Cl", "1a", 0.3269, 0.0828, 0.6998], ["Cl", "1a", 0.6679, 0.5154, 0.8422], ["Cl", "1a", 0.6555, 0.222, 0.0775], ["Cl", "1a", 0.6858, 0.7623, 0.6524], ["Cl", "1a", 0.6611, -0.014, 0.3002], ["Cl", "1a", 0.7155, 0.845, 0.4492], ["Cl", "1a", 0.9721, 0.264, 0.7856]], "relaxed_in": "r²SCAN+rVV10", "starting_structure": "a calculated one from the Alexandria database"}, "values": {"sites": {"Rb": {"Vzz_1e21_V_per_m2": -1.61, "asymmetry": 0.77, "isotope": "87Rb", "quadrupole_coupling_size_MHz": 5.21, "highest_NQR_line_MHz": 2.85}, "Pa": {"Vzz_1e21_V_per_m2": null}, "Cl1": {"Vzz_1e21_V_per_m2": 3.84, "asymmetry": 0.4, "Vzz_axis": "towards a neighbouring Pa", "isotope": "35Cl", "quadrupole_coupling_size_MHz": 7.59, "highest_NQR_line_MHz": 3.9}, "Cl2": {"Vzz_1e21_V_per_m2": 27.5, "asymmetry": 0.29, "Vzz_axis": "at 30° to its shortest bond (to Cl)", "isotope": "35Cl", "quadrupole_coupling_size_MHz": 54.2, "highest_NQR_line_MHz": 27.5}, "Cl3": {"Vzz_1e21_V_per_m2": 3.71, "asymmetry": 0.47, "Vzz_axis": "towards a neighbouring Pa", "isotope": "35Cl", "quadrupole_coupling_size_MHz": 7.33, "highest_NQR_line_MHz": 3.8}, "Cl4": {"Vzz_1e21_V_per_m2": 3.43, "asymmetry": 0.51, "Vzz_axis": "towards a neighbouring Pa", "isotope": "35Cl", "quadrupole_coupling_size_MHz": 6.77, "highest_NQR_line_MHz": 3.53}, "Cl5": {"Vzz_1e21_V_per_m2": 52.2, "asymmetry": 0.32, "Vzz_axis": "towards a neighbouring Cl", "isotope": "35Cl", "quadrupole_coupling_size_MHz": 103, "highest_NQR_line_MHz": 52.5}, "Cl6": {"Vzz_1e21_V_per_m2": 52.6, "asymmetry": 0.33, "Vzz_axis": "towards a neighbouring Cl", "isotope": "35Cl", "quadrupole_coupling_size_MHz": 104, "highest_NQR_line_MHz": 52.9}, "Cl7": {"Vzz_1e21_V_per_m2": 43.7, "asymmetry": 0.22, "Vzz_axis": "towards a neighbouring Cl", "isotope": "35Cl", "quadrupole_coupling_size_MHz": 86.2, "highest_NQR_line_MHz": 43.5}, "Cl8": {"Vzz_1e21_V_per_m2": 43.4, "asymmetry": 0.21, "Vzz_axis": "towards a neighbouring Cl", "isotope": "35Cl", "quadrupole_coupling_size_MHz": 85.8, "highest_NQR_line_MHz": 43.2}, "Cl9": {"Vzz_1e21_V_per_m2": 4.47, "asymmetry": 0.93, "Vzz_axis": "at 24° to its shortest bond (to Pa)", "isotope": "35Cl", "quadrupole_coupling_size_MHz": 8.83, "highest_NQR_line_MHz": 5.02}, "Cl10": {"Vzz_1e21_V_per_m2": 4.31, "asymmetry": 0.73, "Vzz_axis": "towards a neighbouring Pa", "isotope": "35Cl", "quadrupole_coupling_size_MHz": 8.51, "highest_NQR_line_MHz": 4.62}, "Cl11": {"Vzz_1e21_V_per_m2": 36.1, "asymmetry": 0.33, "Vzz_axis": "at 13° to its shortest bond (to Cl)", "isotope": "35Cl", "quadrupole_coupling_size_MHz": 71.4, "highest_NQR_line_MHz": 36.3}, "Cl12": {"Vzz_1e21_V_per_m2": 37.2, "asymmetry": 0.33, "Vzz_axis": "towards a neighbouring Cl", "isotope": "35Cl", "quadrupole_coupling_size_MHz": 73.4, "highest_NQR_line_MHz": 37.4}, "Cl13": {"Vzz_1e21_V_per_m2": 49.3, "asymmetry": 0.54, "Vzz_axis": "at 13° to its shortest bond (to Cl)", "isotope": "35Cl", "quadrupole_coupling_size_MHz": 97.4, "highest_NQR_line_MHz": 51.0}, "Cl14": {"Vzz_1e21_V_per_m2": 3.6, "asymmetry": 0.41, "Vzz_axis": "towards a neighbouring Pa", "isotope": "35Cl", "quadrupole_coupling_size_MHz": 7.12, "highest_NQR_line_MHz": 3.66}}}, "ground_state": {"method": "r²SCAN+rVV10", "program": "dft", "energy_above_hull_meV_per_atom": 127, "magnetic_order": "ferromagnetic", "kind_of_order_is_decided_in_this_method": false}, "notes_on_the_results": {"notes": ["In 10²¹ V/m², Vzz comes out as −9.37 (asymmetry 0.26) at Pa. That isn't given as a value, since the f shell may be partly filled, and this calculation can't be relied on for which of its orbitals are filled.", "By Löwdin's projections, Cl13's p orbital along the axis of Vzz holds 1.09 electrons, and the two across it 1.85 each on average; Cl5's p orbital along the axis of Vzz holds 1.08 electrons, and the two across it 1.90 each on average; Cl6's p orbital along the axis of Vzz holds 1.07 electrons, and the two across it 1.90 each on average. These counts move charge from anions to cations, so they compare only between sites with like neighbours, and to about 0.03 electron. In our tests such counts followed large changes of a gradient, but not always those of about 10%.", "Where the asymmetry is near 1, Vzz's sign and axis say little.", "The remaining notes are on the crystal's structure and ground state.", "The crystal's relaxation moved far from the starting structure.", "The crystal's strongest bonds, judged by their lengths, formed chains before its relaxation, and now form a three-dimensional network.", "Started from a learned potential's guess instead, DFT relaxes the crystal into another form, with space group P1 and 29.98 Å³ per atom, which is 96 meV per atom lower, and which the energy above the hull doesn't count.", "The magnetic order is undecided, since the lowest states are too close to rank with confidence.", "Where a spin is spread over several atoms, as here, the gap in r²SCAN+rVV10 was typically about half of HSE06's in our tests."]}, "run_times": {"this_property": ["r²SCAN+rVV10 single point with electric field gradients (16 atoms, 100 k-points, spin-polarised): 48 s on 16 vCPUs (AMD EPYC).", "r²SCAN+rVV10 single point (16 atoms, 100 k-points, spin-polarised): 2.5 min on 16 vCPUs (Intel Xeon).", "Together these used 52 vCPU-minutes."]}}